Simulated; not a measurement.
{"formula": "Sr5CaAl2O8F2", "space_group": "Fmm2", "property": "point defect", "of": {"defect": "F vacancy"}, "method": {"name": "HSE06 supercell at one k-point, with the atoms held where r²SCAN left them after a search in PBEsol, and corrected for its size", "program": "VASP 6.6.1, with our DFT code for the band gap and the permittivities, and pydefect 0.10.1 for the correction", "known_error": "Seven anion vacancies' levels were 0.5 eV from measured ones on average."}, "notes": ["Charges from +1 to −1 were calculated, in a supercell of 72 atoms whose images lie 9.5 Å apart. There, at one mean-value k-point, away from Γ, VASP relaxed six defect structures with PBEsol, and then, with r²SCAN, the best at each charge that the defect held. A relaxation stops, often at its first step in the second functional, once it is predicted to gain under 4 meV more in the first or 8 meV in the second, and that gain is counted. One that runs out of steps may have up to 50 meV left. The size correction (after Kumagai and Oba) uses a static permittivity of 16.1 to 17.1 by axis.", "The remaining notes are on the crystal's structure and ground state.", "The gap in r²SCAN is typically 20 to 30% too narrow, by our tests."], "caution": "Some of these results are doubtful; see the notes after them.", "structure": {"cell": {"a": 9.514, "b": 11.077, "c": 9.41}, "sites": [["Sr", "4a", 0, 0, 0], ["Sr", "8b", 0.25, 0.25, 0.0903], ["Sr", "8d", 0.1678, 0, 0.3359], ["Ca", "4a", 0, 0, 0.6623], ["Al", "8c", 0, 0.2497, 0.3366], ["O", "8c", 0, 0.1471, 0.4831], ["O", "8c", 0, 0.1466, 0.1934], ["O", "16e", 0.1418, 0.1473, 0.8327], ["F", "8d", 0.2441, 0, 0.5872]], "relaxed_in": "r²SCAN", "starting_structure": "a calculated one from the Materials Project"}, "values": {"host_band_gap_eV": 5.99, "stable_charges": [1, 0, -1], "transition_levels": [{"charges": "+1/0", "above_valence_band_eV": 3.52, "below_conduction_band_eV": 2.47}, {"charges": "0/-1", "above_valence_band_eV": 4.75, "below_conduction_band_eV": 1.25}]}, "ground_state": {"method": "r²SCAN", "program": "our DFT code", "energy_above_hull_meV_per_atom": 9, "magnetic_order": "none"}, "notes_on_the_results": {"notes": ["VASP then ran HSE06 on three of the defect's structures and on the perfect cell, with the atoms held. Those are the states that were stable in r²SCAN or might become so, and the hybrid hasn't tested any other charge. The valence-band top is the perfect cell's highest level, moved by r²SCAN's step from its k-point to the true top, and the gap of 6.0 eV is HSE06's by our DFT code.", "As the Fermi level rises through the gap, the defect's charge goes from +1 to 0, then −1. (+1/0) lies 3.52 eV above the valence-band top and 2.47 eV below the conduction-band bottom. (0/−1) lies 4.75 eV above the valence-band top and 1.25 eV below the conduction-band bottom.", "Counting from the valence-band top, the study from r²SCAN's energies, in the same gap, has (+1/0) at 3.49 eV; (0/−1) at 4.82 eV.", "At a charge of +1, its nearest Ca (at first 2.43 Å away) moves about 0.1 Å outwards, and its 5 nearest Sr (at first 2.47 to 2.77 Å away) move about 0.05 Å outwards. At a charge of 0, with one unpaired electron and 81% of the atoms' spin on five Sr and one Ca, its nearest Ca (at first 2.43 Å away) moves by under 0.05 Å on average, and its 5 nearest Sr (at first 2.47 to 2.77 Å away) move by under 0.05 Å on average. At a charge of −1, its nearest Ca (at first 2.43 Å away) moves about 0.05 Å inwards, and its 5 nearest Sr (at first 2.47 to 2.77 Å away) move about 0.05 Å inwards.", "HSE06 often makes so wide a gap too narrow, by a few tenths of an eV or, in the widest, by over 2 eV, so levels may lie further from one edge or both than is given, and one just inside the true gap may be missed."]}, "run_times": {"this_property": ["Our DFT code, r²SCAN single point (18 atoms, 36 k-points): 14 s on 4 vCPUs (Intel Xeon).", "Our DFT code, HSE06 single point with band energies (18 atoms, 3×3×3 k-mesh, bands at 2 k-points): 69 s on 16 vCPUs (Intel Xeon).", "Our DFT code, r²SCAN single point with band energies (18 atoms, 75 k-points, bands at 4 k-points): 16 s on 4 vCPUs (Intel Xeon).", "Our DFT code, r²SCAN DFPT Γ-point phonons, permittivity and Born charges with their ground state (18 atoms, 36 k-points, further k-points of its own for the field's response): 35 s on 16 vCPUs (AMD EPYC).", "pydefect, finite-size charge corrections, 7 runs: 2 to 3 s each on 4 vCPUs (AMD EPYC), summing to 15 s.", "Its runs, timed or not, include those on the perfect crystal, and the semilocal search for the defect's structures."]}}